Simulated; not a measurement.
{"material": "amorphous SiO₂/largely crystalline HfO₂ with an oxide layer of 50% Sr and 50% Zr, at 10.9×10¹⁴ cations/cm²", "family": "thinner and thicker dipole layers between amorphous silica and largely crystalline hafnia", "design": {"dopant": "Zr", "codopant": "Sr", "share": 50, "cations": 12}, "added_cations_1e14_per_cm2": {"Sr": 5.44, "Zr": 5.44}, "method": "Learned potentials made this structure. NEP89 quenched the two films, and PET-MAD relaxed them, and then, with every mass set to 25 u, melted the middle of the stack at 5000 K, held it at 3200 K for 4.5 ps, cooled it to 1400 K in 9 ps and then to 100 K, and relaxed it. r²SCAN at 500 eV (PAW, Γ point, dipole correction) then relaxed it for up to 12 steps, towards 0.12 eV/Å. Atoms tagged 0 stayed where the potentials put them, and those tagged 2 moved as one body. The undoped stacks' and crystalline oxides' values were calculated beforehand in the DFT code, with the same PAW files. A threshold shift is the vacuum step of a blank, which is the same stack with a layer of HfO₂, less this stack's. The blank's layer has as many cations as this one. What HSE06 adds to the blank is taken from a blank with eight. No cell was tested for whether bonds still join the silica to the hafnia.", "check_against_measurements": "At this dose the method failed its check. With La, Al and Y, mean shifts from the blank were 0.37 V off, where predicting no shift gives 0.29, though the three came out in the measured order. From the stack with no layer, which wasn't the check's zero, they were 0.20 V off. The measured values were interpolated or scaled from other doses, and the other elements and quantities are unchecked at this one. Measured with Sr alone, in other stacks: the most negative of five caps of unknown dose (Kirsch et al., Applied Physics Letters, 2008), whose shifts were 0.25 to 0.6 V in size (Sivasubramani et al., VLSI Symposium 2007). No measured shift was compared for Zr.", "limits": "There is no silicon channel, gate metal or fixed charge, and the layer was put at the interface by hand. The potentials have no explicit long-range electrostatics. PET-MAD's energies favour large dipoles more than r²SCAN's do, so it probably exaggerates differences between layers. The slab's free faces can set its gap. The melt's height is fixed by an assumed volume for each oxide, which the added thickness mostly repeats.", "note": "This is one small glass. Its step scatters from glass to glass by 0.6 to 1.2 V, depending on the layer, so only the mean of many is a prediction. A state's shares are as the DFT code divides it among the atoms, and another division would give other shares.", "zero_of_the_shifts": "The blank only adds HfO₂ to HfO₂, which should shift nothing, yet its vacuum step lies 0.41 ± 0.05 V from that of the stack with no layer, for an unknown cause. So the zero of these shifts is unsure by about that much, and those from the blank were mostly more negative than the measured ones.", "threshold_shift_of_all_cells_V": {"mean": -0.906, "standard_error": 0.074, "cells": 127, "mean_from_the_stack_with_no_layer": -0.501}, "r2SCAN": {"vacuum_step_hafnia_less_silica_eV": 0.037, "slab_gap_eV": 3.875, "highest_filled_state_shares": {"Si": 0.0, "O": 0.94, "Hf": 0.04, "Sr": 0.01, "Zr": 0.01}, "lowest_empty_state_shares": {"Si": 0.21, "O": 0.7, "Hf": 0.03, "Sr": 0.04, "Zr": 0.03}, "threshold_shift_V": -1.083, "largest_force_left_eV_per_angstrom": 0.107, "dopants": {"Sr": {"effective_coordination_number": 5.87, "oxygen_bond_angstrom": 2.546, "share_of_its_oxygens_on_Si": 0.53, "share_of_its_oxygens_on_Hf": 0.47}, "Zr": {"effective_coordination_number": 5.34, "oxygen_bond_angstrom": 2.083, "share_of_its_oxygens_on_Si": 0.39, "share_of_its_oxygens_on_Hf": 0.5}}, "Si_O_Si_bridges": 39, "oxygens_on_one_Si": 17, "O_O_bonds": 0}, "structure_from_the_learned_potentials": {"cell_angstrom": [10.5, 10.5, 31.0], "elements": "Si O O Si Si Si Si O O Si Si O Si O O O O O O Si O O Si O O O O Si O Si O Si O O O O O O Si O O O Si O Si O Si Si O Si O Si Si O O Si O O O O O O O Si O Si O O O O O O O O O Hf Hf Hf O O O Hf O Hf O Hf O Hf Hf Hf O O O Hf O O Hf Hf O O Hf Hf O O O Hf O O Hf O O Hf O O O O O Hf Hf O O Hf O O Hf O O Hf Hf O O O O O O O O O O O Hf O O O Sr O O O Zr Sr O O O Zr O Sr O O O O O Zr Sr Zr O O O O O Zr Sr Sr Zr O", "tags": "000110000011010101110110011001011111011101001111100011011110010010101010121212222212222122112112112121211122111211212122112212222111211211211122111111111111111111111111111111", "positions_angstrom": [[0.76, 0.581, 6.179], [4.452, 4.374, 8.345], [8.65, 3.185, 7.068], [3.994, 3.973, 12.429], [10.097, 6.822, 12.204], [4.683, 7.5, 6.878], [5.706, 1.906, 6.272], [0.191, 9.733, 6.886], [2.17, 0.05, 5.527], [8.631, 1.666, 6.479], [7.22, 6.14, 10.995], [3.585, 7.522, 11.077], [9.533, 9.768, 8.028], [4.344, 7.846, 13.608], [4.379, 6.017, 6.266], [9.627, 7.795, 13.411], [1.183, 1.844, 7.104], [8.887, 10.324, 14.307], [0.552, 8.724, 15.556], [8.864, 4.273, 10.736], [5.341, 3.475, 6.007], [5.535, 10.133, 9.834], [5.706, 1.902, 13.532], [3.704, 10.429, 7.782], [3.813, 7.754, 8.234], [6.598, 6.791, 12.246], [8.939, 5.878, 11.412], [9.352, 4.511, 7.672], [2.787, 3.875, 6.368], [4.021, 6.408, 14.366], [4.206, 8.718, 5.888], [2.03, 3.89, 16.876], [10.146, 9.979, 9.488], [2.649, 8.768, 21.206], [4.171, 8.994, 16.709], [9.514, 3.236, 11.706], [7.197, 1.58, 5.729], [3.731, 9.902, 12.012], [3.206, 4.487, 9.394], [5.459, 3.398, 12.897], [8.646, 0.603, 7.722], [3.802, 4.158, 10.832], [1.56, 3.396, 7.316], [2.054, 3.38, 8.861], [2.955, 7.485, 9.583], [5.234, 6.063, 15.344], [0.585, 9.124, 10.497], [4.78, 0.27, 11.172], [1.879, 8.705, 9.599], [7.62, 7.162, 8.027], [9.89, 1.242, 5.486], [4.726, 0.668, 8.812], [3.314, 8.381, 12.462], [2.837, 2.895, 12.813], [8.622, 8.436, 8.024], [7.803, 0.585, 15.242], [7.163, 6.905, 9.562], [3.96, 1.334, 10.148], [5.803, 0.896, 12.249], [9.582, 4.357, 9.268], [0.354, 4.46, 7.037], [0.69, 10.179, 11.708], [4.675, 0.869, 5.552], [4.265, 4.461, 6.721], [7.241, 4.513, 10.621], [3.661, 10.243, 6.156], [2.458, 5.929, 9.38], [8.454, 5.859, 7.443], [3.74, 5.353, 13.172], [5.608, 1.663, 7.889], [7.15, 1.897, 14.363], [6.298, 7.531, 7.14], [1.031, 3.12, 15.843], [6.582, 1.581, 25.512], [7.822, 8.876, 21.351], [5.144, 1.58, 23.986], [5.358, 10.289, 17.659], [10.399, 5.076, 23.982], [6.256, 10.329, 23.699], [9.027, 5.074, 25.45], [3.73, 6.836, 23.507], [10.394, 1.58, 23.983], [1.985, 3.151, 18.339], [5.142, 8.581, 23.992], [3.728, 10.333, 23.504], [7.729, 10.328, 25.084], [8.988, 3.32, 23.499], [3.603, 6.908, 21.401], [7.732, 6.828, 25.084], [7.733, 3.325, 25.082], [9.914, 1.557, 21.909], [0.626, 10.352, 20.136], [3.771, 8.585, 25.464], [1.024, 4.735, 19.452], [9.691, 5.587, 19.09], [8.982, 6.83, 23.5], [3.92, 10.411, 21.361], [9.346, 10.239, 21.162], [1.33, 8.58, 25.511], [7.23, 6.489, 20.701], [2.479, 6.83, 25.089], [9.239, 3.304, 21.24], [6.265, 3.328, 23.691], [1.956, 3.985, 21.048], [8.511, 0.6, 19.533], [3.709, 3.191, 21.298], [1.016, 3.328, 23.691], [6.588, 5.076, 25.512], [1.538, 1.291, 18.964], [5.022, 10.03, 19.756], [6.696, 8.927, 18.325], [2.481, 3.328, 25.085], [4.557, 3.732, 19.587], [3.217, 0.59, 17.92], [1.008, 6.83, 23.698], [5.014, 8.498, 21.883], [1.006, 10.331, 23.698], [9.067, 6.984, 21.206], [2.477, 10.331, 25.088], [9.023, 8.58, 25.454], [4.807, 6.87, 19.789], [6.286, 8.382, 20.181], [3.772, 1.58, 25.46], [3.737, 3.326, 23.503], [8.634, 5.644, 17.344], [6.257, 6.831, 23.7], [1.336, 5.077, 25.511], [10.393, 8.581, 23.984], [5.148, 5.077, 23.987], [9.948, 5.132, 21.739], [6.239, 1.687, 17.803], [10.38, 8.482, 21.896], [8.979, 10.331, 23.497], [4.747, 5.097, 21.823], [4.958, 1.588, 21.922], [6.583, 8.579, 25.514], [2.634, 6.556, 15.212], [1.874, 6.472, 20.333], [1.33, 1.583, 25.513], [7.567, 3.434, 20.168], [1.118, 8.379, 19.913], [6.577, 5.362, 18.05], [3.776, 5.079, 25.456], [9.022, 1.575, 25.457], [1.075, 2.051, 11.246], [8.247, 3.708, 16.868], [8.639, 1.15, 16.515], [2.221, 0.086, 14.863], [0.651, 6.822, 14.798], [5.733, 3.679, 16.296], [0.685, 0.305, 17.492], [8.185, 7.292, 16.48], [4.553, 1.656, 14.608], [2.455, 2.073, 14.654], [0.531, 5.757, 12.963], [6.971, 7.869, 14.468], [9.635, 8.113, 19.586], [1.862, 8.231, 18.12], [1.832, 8.344, 13.094], [10.492, 7.685, 10.901], [3.384, 3.615, 16.052], [0.433, 9.999, 13.816], [3.916, 6.719, 17.479], [6.09, 4.932, 19.891], [1.758, 5.347, 17.552], [0.641, 1.566, 13.649], [6.624, 10.136, 15.79], [10.291, 2.915, 19.567], [10.029, 5.528, 15.752], [8.092, 2.129, 18.261], [9.554, 3.354, 14.515], [9.094, 9.292, 17.467], [2.221, 9.666, 16.724], [2.76, 1.377, 20.647]]}, "structure_after_r2SCAN": {"cell_angstrom": [10.5, 10.5, 31.0], "elements": "Si O O Si Si Si Si O O Si Si O Si O O O O O O Si O O Si O O O O Si O Si O Si O O O O O O Si O O O Si O Si O Si Si O Si O Si Si O O Si O O O O O O O Si O Si O O O O O O O O O Hf Hf Hf O O O Hf O Hf O Hf O Hf Hf Hf O O O Hf O O Hf Hf O O Hf Hf O O O Hf O O Hf O O Hf O O O O O Hf Hf O O Hf O O Hf O O Hf Hf O O O O O O O O O O O Hf O O O Sr O O O Zr Sr O O O Zr O Sr O O O O O Zr Sr Zr O O O O O Zr Sr Sr Zr O", "tags": "000110000011010101110110011001011111011101001111100011011110010010101010121212222212222122112112112121211122111211212122112212222111211211211122111111111111111111111111111111", "positions_angstrom": [[0.76, 0.581, 6.179], [4.452, 4.374, 8.345], [8.65, 3.185, 7.068], [4.104, 3.883, 12.379], [10.151, 6.741, 12.11], [4.683, 7.5, 6.878], [5.706, 1.906, 6.272], [0.191, 9.733, 6.886], [2.17, 0.05, 5.527], [8.631, 1.666, 6.479], [7.25, 6.066, 10.965], [3.718, 7.49, 11.004], [9.533, 9.768, 8.028], [4.458, 7.788, 13.534], [4.379, 6.017, 6.266], [9.703, 7.626, 13.377], [1.183, 1.844, 7.104], [9.064, 10.23, 14.073], [0.736, 8.589, 15.415], [8.872, 4.196, 10.729], [5.341, 3.475, 6.007], [5.571, 10.108, 9.764], [5.873, 1.816, 13.438], [3.704, 10.429, 7.782], [3.813, 7.754, 8.234], [6.626, 6.7, 12.218], [8.96, 5.791, 11.387], [9.352, 4.511, 7.672], [2.787, 3.875, 6.368], [4.188, 6.325, 14.257], [4.206, 8.718, 5.888], [2.269, 3.755, 16.785], [10.176, 9.984, 9.465], [2.969, 8.53, 20.996], [4.459, 8.789, 16.5], [9.53, 3.135, 11.666], [7.197, 1.58, 5.729], [3.824, 9.851, 11.98], [3.214, 4.465, 9.395], [5.578, 3.298, 12.792], [8.646, 0.603, 7.722], [3.836, 4.067, 10.793], [1.56, 3.396, 7.316], [2.054, 3.38, 8.861], [2.98, 7.446, 9.575], [5.416, 5.952, 15.203], [0.593, 9.092, 10.461], [4.863, 0.212, 11.136], [1.883, 8.633, 9.595], [7.62, 7.162, 8.027], [9.89, 1.242, 5.486], [4.726, 0.668, 8.812], [3.428, 8.318, 12.4], [2.968, 2.811, 12.801], [8.622, 8.436, 8.024], [8.01, 0.471, 15.047], [7.174, 6.865, 9.551], [3.991, 1.296, 10.165], [5.948, 0.807, 12.158], [9.582, 4.357, 9.268], [0.354, 4.46, 7.037], [0.783, 10.142, 11.651], [4.675, 0.869, 5.552], [4.265, 4.461, 6.721], [7.253, 4.443, 10.581], [3.661, 10.243, 6.156], [2.463, 5.901, 9.388], [8.454, 5.859, 7.443], [3.886, 5.298, 13.049], [5.608, 1.663, 7.889], [7.334, 1.808, 14.224], [6.298, 7.531, 7.14], [1.256, 2.917, 15.828], [6.929, 1.314, 25.256], [8.143, 8.648, 21.064], [5.491, 1.312, 23.73], [5.62, 10.105, 17.457], [10.746, 4.808, 23.726], [6.603, 10.061, 23.443], [9.374, 4.806, 25.194], [4.077, 6.568, 23.25], [10.741, 1.312, 23.727], [2.345, 3.0, 18.235], [5.488, 8.314, 23.735], [4.075, 10.066, 23.247], [8.076, 10.061, 24.828], [9.335, 3.052, 23.242], [3.918, 6.676, 21.176], [8.079, 6.56, 24.828], [8.08, 3.057, 24.826], [10.243, 1.302, 21.659], [0.97, 10.14, 19.92], [4.118, 8.318, 25.208], [1.294, 4.53, 19.374], [9.932, 5.442, 19.0], [9.329, 6.562, 23.243], [4.224, 10.172, 21.127], [9.672, 9.983, 20.922], [1.677, 8.313, 25.255], [7.542, 6.273, 20.479], [2.826, 6.562, 24.832], [9.513, 3.034, 21.041], [6.612, 3.06, 23.434], [2.351, 3.792, 20.877], [8.853, 0.417, 19.304], [4.078, 2.935, 21.04], [1.363, 3.06, 23.435], [6.935, 4.808, 25.255], [1.819, 1.118, 18.763], [5.276, 9.766, 19.506], [7.004, 8.765, 18.092], [2.828, 3.06, 24.829], [4.914, 3.482, 19.315], [3.508, 0.426, 17.662], [1.355, 6.562, 23.442], [5.342, 8.248, 21.634], [1.353, 10.063, 23.441], [9.402, 6.713, 20.895], [2.824, 10.063, 24.832], [9.37, 8.312, 25.198], [5.105, 6.638, 19.562], [6.595, 8.152, 19.929], [4.119, 1.313, 25.204], [4.084, 3.059, 23.246], [8.909, 5.497, 17.215], [6.604, 6.563, 23.444], [1.682, 4.81, 25.255], [10.74, 8.313, 23.728], [5.495, 4.81, 23.731], [10.32, 4.839, 21.467], [6.526, 1.49, 17.619], [10.707, 8.214, 21.629], [9.326, 10.063, 23.241], [5.11, 4.843, 21.562], [5.315, 1.324, 21.661], [6.93, 8.311, 25.258], [2.795, 6.46, 15.095], [2.173, 6.273, 20.134], [1.677, 1.316, 25.256], [7.87, 3.227, 19.924], [1.439, 8.179, 19.701], [6.867, 5.23, 17.845], [4.123, 4.811, 25.2], [9.369, 1.307, 25.2], [1.152, 2.028, 11.251], [8.508, 3.559, 16.738], [8.901, 1.023, 16.284], [2.468, -0.082, 14.679], [0.812, 6.689, 14.642], [5.95, 3.532, 16.212], [0.983, 0.15, 17.277], [8.492, 7.127, 16.319], [4.754, 1.542, 14.539], [2.656, 1.92, 14.613], [0.7, 5.709, 12.744], [7.121, 7.748, 14.415], [9.958, 7.948, 19.321], [2.179, 8.046, 17.908], [1.925, 8.24, 12.96], [10.397, 7.692, 10.83], [3.597, 3.569, 15.9], [0.613, 9.906, 13.734], [4.122, 6.529, 17.328], [6.39, 4.734, 19.682], [1.922, 5.192, 17.454], [0.834, 1.462, 13.614], [6.843, 10.011, 15.581], [10.598, 2.709, 19.367], [10.282, 5.328, 15.592], [8.363, 1.952, 18.089], [9.733, 3.139, 14.53], [9.386, 9.155, 17.263], [2.515, 9.476, 16.522], [3.088, 1.152, 20.414]]}, "run_times": ["melt and quench of 2 cells with the learned potential PET-MAD, 64 runs (174 atoms): 2,868 to 5,263 s each on 4 vCPUs (AMD EPYC, Intel Xeon).", "r²SCAN relaxation, 127 runs (174 atoms): 126 to 1,047 s each on 16 vCPUs (AMD EPYC, Intel Xeon).", "HSE06 single point, 4 runs (174 atoms): 421 to 773 s each on 16 vCPUs (AMD EPYC)."]}